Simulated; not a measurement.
{"material": "amorphous AlYO₃ on GaN", "family": "amorphous insulators on GaN and silicon carbide", "design": {"channel": "GaN", "host": "Y", "guest": "Al", "share": 0.5, "nitrogen": 0}, "what": "one cell of amorphous AlYO₃", "formula": "Al22Y22O66", "method": "Quenched from the melt with the learned potential PET-MAD, which also gave the vibrations, and relaxed with its cell in r²SCAN (our DFT code). The gap with vibrations is from one snapshot, so its difference from the gap at rest is noisy. A gap is at Γ. It passes over one filled level for every 20 anions, and up to as many empty ones that are spread over fewer than ten atoms. The optical permittivity is from r²SCAN in VASP.", "check_against_measurements": {"summary": "Barriers for holes were compared with 18 photoemission values from three groups, mostly of simple oxides on GaN. A change of insulator within one group's values was 0.63 eV off, against 1.03 eV for predicting no change, but among the metal oxides alone it was hardly better than predicting no change. Barriers for electrons failed the same check (1.6 eV off, no better than no change), and oxynitrides, the interface's own dipole and the other properties are unchecked.", "properties": {"barrier for holes": {"bar": "missed, with an error in a change of 0.63 eV, where 0.5 was allowed and predicting no change gives 1.03", "least_change_taken_as_resolved": "0.65 eV"}}, "failed": {"barrier for electrons": "an error in a change of 1.63 eV, against a bar of 0.50 and 1.60 for predicting no change"}}, "known_limit": "Against 12 measured cases on GaN and SiC, ten of this method's conduction edges were within about 0.8 eV, as often high as low. MgO's was about 3 eV too low, and that of an oxide of Al and Ti 1.5 eV too high. So a change in the barrier for electrons between insulators was no better than predicting none.", "caveats": ["By our own rule, a cell is partly crystallised if its cations' strongest Bragg peak is over half a perfect crystal's. Glassy ones have 0.15 to 0.4 of it, and some lie between.", "The hybrid's gaps of these glasses can miss those of real films by about 2 eV either way. Silica's is 9.9 eV against a measured 8.9 (Afanas'ev and Stesmans, 2000), and MgO's barriers on GaN are 2.3 eV for holes and 0.1 for electrons, against a measured 1.2 and 2.8 (Supardan and colleagues, 2019)."], "quench_ps": 13.8, "partly_crystallised": false, "density_g_cm3": 3.995, "optical_permittivity_zz": 3.149, "gap_ev": {"r2scan": 4.327, "hse06": 5.324, "dielectric_dependent_pbe0": 6.688, "dielectric_dependent_pbe0_with_vibrations": 6.553}, "cations": {"Al": {"anions_around": 4.273, "median_bond_angstrom": 1.773}, "Y": {"anions_around": 6.545, "median_bond_angstrom": 2.32}}, "largest_force_left_ev_angstrom": 0.014, "structure_from_learned_potential": {"lattice_angstrom": [[11.456, 0.0, 0.0], [0.0, 11.456, 0.0], [0.0, 0.0, 11.456]], "sites_fractional": [["Al", 0.2464, 0.2109, 0.8634], ["O", 0.4497, 0.8553, 0.474], ["O", 0.6712, 0.7815, 0.4378], ["Y", 0.9523, 0.9901, 0.1499], ["O", 0.5094, 0.4794, 0.2351], ["Y", 0.6707, 0.5117, 0.0862], ["O", 0.0777, 0.3822, 0.0381], ["O", 0.3133, 0.4874, 0.3855], ["Y", 0.2118, 0.9612, 0.0109], ["O", 0.7511, 0.6086, 0.9376], ["O", 0.0093, 0.6872, 0.8497], ["O", 0.7578, 0.427, 0.6977], ["O", 0.5727, 0.17, 0.7328], ["Y", 0.3916, 0.4955, 0.8602], ["O", 0.2264, 0.7554, 0.5458], ["Al", 0.3536, 0.7904, 0.763], ["Y", 0.9964, 0.9281, 0.7924], ["Y", 0.8314, 0.7535, 0.3015], ["Y", 0.4255, 0.7289, 0.0913], ["O", 0.9601, 0.4409, 0.8171], ["Y", 0.6773, 0.0134, 0.734], ["O", 0.917, 0.2087, 0.4223], ["O", 0.1582, 0.3228, 0.8131], ["Y", 0.625, 0.7265, 0.8598], ["O", 0.4292, 0.2724, 0.4357], ["Al", 0.4855, 0.9432, 0.9619], ["O", 0.7052, 0.2381, 0.2914], ["Al", 0.1544, 0.6887, 0.9052], ["O", 0.8419, 0.4265, 0.1075], ["Y", 0.1402, 0.7198, 0.2037], ["O", 0.0223, 0.9071, 0.987], ["O", 0.5066, 0.7345, 0.2659], ["Y", 0.0306, 0.8874, 0.4718], ["Al", 0.6294, 0.5029, 0.6387], ["Y", 0.8945, 0.5878, 0.6994], ["O", 0.2954, 0.613, 0.1822], ["Al", 0.9848, 0.4595, 0.1385], ["Al", 0.7211, 0.9252, 0.0255], ["O", 0.2077, 0.9622, 0.4374], ["O", 0.3166, 0.1792, 0.7199], ["O", 0.3485, 0.0813, 0.2829], ["O", 0.3773, 0.2969, 0.928], ["Al", 0.0923, 0.2471, 0.1244], ["O", 0.7648, 0.2647, 0.8974], ["O", 0.4748, 0.1562, 0.1096], ["Y", 0.8915, 0.7179, 0.9935], ["Al", 0.8436, 0.3357, 0.7892], ["O", 0.1131, 0.1477, 0.2636], ["O", 0.6447, 0.4376, 0.4958], ["O", 0.5049, 0.5896, 0.9777], ["Al", 0.3505, 0.2437, 0.0736], ["Al", 0.4591, 0.0284, 0.2003], ["O", 0.34, 0.9193, 0.6707], ["Al", 0.8974, 0.111, 0.6301], ["O", 0.9413, 0.4746, 0.5525], ["O", 0.8246, 0.8323, 0.1305], ["Al", 0.5459, 0.8473, 0.359], ["O", 0.768, 0.0477, 0.1106], ["O", 0.1521, 0.2957, 0.4578], ["O", 0.4337, 0.8166, 0.8874], ["O", 0.8579, 0.046, 0.7664], ["Y", 0.4586, 0.2742, 0.6291], ["Al", 0.2103, 0.0319, 0.2995], ["O", 0.2018, 0.5435, 0.9038], ["O", 0.0143, 0.7383, 0.3456], ["O", 0.3305, 0.3441, 0.1837], ["Y", 0.593, 0.5827, 0.3665], ["O", 0.6143, 0.3311, 0.0731], ["Y", 0.0966, 0.3771, 0.6316], ["Al", 0.0463, 0.2523, 0.3574], ["O", 0.5938, 0.8458, 0.6945], ["O", 0.0145, 0.018, 0.6062], ["O", 0.9169, 0.2596, 0.669], ["O", 0.3768, 0.0385, 0.8971], ["O", 0.7017, 0.6448, 0.6684], ["Al", 0.1271, 0.7137, 0.6592], ["O", 0.5169, 0.4355, 0.7241], ["Al", 0.0938, 0.4316, 0.8968], ["Al", 0.3526, 0.4861, 0.2372], ["O", 0.5778, 0.9832, 0.292], ["Al", 0.3039, 0.0352, 0.7602], ["O", 0.1663, 0.0483, 0.8325], ["Al", 0.296, 0.3469, 0.4475], ["O", 0.9895, 0.774, 0.6326], ["O", 0.3855, 0.6455, 0.7367], ["O", 0.8933, 0.9476, 0.3432], ["O", 0.5202, 0.6232, 0.5453], ["Y", 0.7944, 0.2428, 0.0932], ["O", 0.0375, 0.3555, 0.243], ["O", 0.2207, 0.764, 0.0217], ["Y", 0.5289, 0.2865, 0.261], ["O", 0.1407, 0.5644, 0.6533], ["O", 0.7574, 0.0934, 0.5593], ["O", 0.5938, 0.8338, 0.0324], ["O", 0.4005, 0.9294, 0.0975], ["Y", 0.5728, 0.2165, 0.9187], ["O", 0.3016, 0.3954, 0.5975], ["O", 0.2141, 0.1803, 0.0338], ["Al", 0.6094, 0.7464, 0.5812], ["O", 0.7377, 0.5985, 0.252], ["O", 0.1978, 0.7815, 0.7848], ["Al", 0.3112, 0.8837, 0.5195], ["O", 0.9704, 0.167, 0.0842], ["O", 0.7801, 0.8521, 0.8933], ["O", 0.009, 0.6112, 0.1196], ["Y", 0.3298, 0.582, 0.5612], ["O", 0.6153, 0.0246, 0.9279], ["Y", 0.8137, 0.3468, 0.5138], ["Y", 0.7552, 0.0766, 0.3697], ["O", 0.151, 0.9258, 0.2003]]}, "structure_after_r2scan": {"lattice_angstrom": [[11.606, -0.468, -0.528], [-0.468, 11.174, 0.108], [-0.528, 0.108, 11.6]], "sites_fractional": [["Al", 0.2399, 0.215, 0.8633], ["O", 0.4348, 0.8366, 0.4645], ["O", 0.6713, 0.7854, 0.443], ["Y", 0.9717, 0.0012, 0.1578], ["O", 0.4802, 0.4502, 0.2396], ["Y", 0.6768, 0.4958, 0.0844], ["O", 0.0772, 0.3937, 0.0296], ["O", 0.3136, 0.4838, 0.3896], ["Y", 0.2165, 0.969, 0.0149], ["O", 0.7413, 0.6166, 0.9534], ["O", 0.0053, 0.7046, 0.8467], ["O", 0.7535, 0.4048, 0.6838], ["O", 0.5612, 0.1459, 0.7312], ["Y", 0.3736, 0.4885, 0.8273], ["O", 0.2296, 0.7617, 0.5452], ["Al", 0.3567, 0.799, 0.7605], ["Y", 0.0227, 0.9228, 0.7745], ["Y", 0.8396, 0.7487, 0.2998], ["Y", 0.4169, 0.7108, 0.0888], ["O", 0.9583, 0.4332, 0.8092], ["Y", 0.6931, 0.0143, 0.7772], ["O", 0.9023, 0.2226, 0.377], ["O", 0.1576, 0.3284, 0.8085], ["Y", 0.6086, 0.7219, 0.8737], ["O", 0.3795, 0.2546, 0.4651], ["Al", 0.4904, 0.9403, 0.9807], ["O", 0.6642, 0.2368, 0.345], ["Al", 0.1525, 0.6944, 0.8995], ["O", 0.846, 0.4151, 0.1053], ["Y", 0.1438, 0.7258, 0.2029], ["O", 0.0262, 0.9186, 0.984], ["O", 0.4967, 0.7161, 0.2734], ["Y", 0.0425, 0.8992, 0.4678], ["Al", 0.6349, 0.496, 0.6391], ["Y", 0.9073, 0.5807, 0.681], ["O", 0.2801, 0.6053, 0.1834], ["Al", 0.9904, 0.4626, 0.1265], ["Al", 0.7195, 0.9231, 0.052], ["O", 0.2208, 0.9801, 0.4444], ["O", 0.3357, 0.2038, 0.7423], ["O", 0.3686, 0.086, 0.2967], ["O", 0.3706, 0.3116, 0.9383], ["Al", 0.1166, 0.2686, 0.1283], ["O", 0.7845, 0.2121, 0.8609], ["O", 0.4664, 0.177, 0.129], ["Y", 0.8932, 0.7389, 0.9843], ["Al", 0.8466, 0.3167, 0.7688], ["O", 0.1197, 0.1544, 0.2755], ["O", 0.6044, 0.4063, 0.5037], ["O", 0.4885, 0.5834, 0.9718], ["Al", 0.3475, 0.2566, 0.0777], ["Al", 0.4607, 0.0336, 0.2043], ["O", 0.353, 0.9356, 0.6724], ["Al", 0.8977, 0.0949, 0.6201], ["O", 0.9213, 0.4631, 0.537], ["O", 0.8353, 0.8329, 0.1327], ["Al", 0.5407, 0.8366, 0.3651], ["O", 0.7797, 0.0503, 0.1402], ["O", 0.1335, 0.3068, 0.4677], ["O", 0.4359, 0.8195, 0.8909], ["O", 0.8685, 0.0065, 0.7425], ["Y", 0.4752, 0.2799, 0.6322], ["Al", 0.224, 0.0487, 0.3076], ["O", 0.2043, 0.5534, 0.8957], ["O", 0.024, 0.746, 0.3364], ["O", 0.2767, 0.3332, 0.1778], ["Y", 0.5856, 0.5688, 0.3644], ["O", 0.6385, 0.3191, 0.0238], ["Y", 0.0751, 0.3777, 0.6244], ["Al", 0.0412, 0.2637, 0.3455], ["O", 0.6115, 0.8365, 0.7011], ["O", 0.0247, 0.0298, 0.5979], ["O", 0.919, 0.248, 0.6594], ["O", 0.3929, 0.0437, 0.9083], ["O", 0.728, 0.6373, 0.66], ["Al", 0.1342, 0.7147, 0.6485], ["O", 0.5306, 0.4401, 0.7382], ["Al", 0.0954, 0.4329, 0.8885], ["Al", 0.3282, 0.4738, 0.2408], ["O", 0.5742, 0.9747, 0.2935], ["Al", 0.3255, 0.0499, 0.7658], ["O", 0.1849, 0.0523, 0.8232], ["Al", 0.2783, 0.3574, 0.4766], ["O", 0.0024, 0.7783, 0.619], ["O", 0.3913, 0.6594, 0.7228], ["O", 0.9006, 0.9452, 0.345], ["O", 0.5384, 0.6159, 0.5473], ["Y", 0.8042, 0.23, 0.0473], ["O", 0.0601, 0.3741, 0.2372], ["O", 0.219, 0.7697, 0.0218], ["Y", 0.4915, 0.2671, 0.3226], ["O", 0.1105, 0.565, 0.6644], ["O", 0.7664, 0.101, 0.5349], ["O", 0.5886, 0.8281, 0.0544], ["O", 0.4023, 0.9272, 0.1034], ["Y", 0.5351, 0.2092, 0.9069], ["O", 0.3061, 0.4278, 0.6129], ["O", 0.2125, 0.1777, 0.0247], ["Al", 0.6381, 0.7442, 0.5891], ["O", 0.7263, 0.5857, 0.2605], ["O", 0.2045, 0.7852, 0.7791], ["Al", 0.3212, 0.8956, 0.5216], ["O", 0.9846, 0.1784, 0.0875], ["O", 0.7562, 0.8698, 0.9141], ["O", 0.0049, 0.6208, 0.1094], ["Y", 0.3527, 0.6126, 0.54], ["O", 0.6183, 0.0362, 0.9607], ["Y", 0.7854, 0.3155, 0.4968], ["Y", 0.7586, 0.0736, 0.3451], ["O", 0.1648, 0.9391, 0.2019]]}, "run_times": ["r²SCAN and HSE06 on the channel's crystal in our DFT code (4 atoms): 11 s on 16 vCPUs (Intel Xeon).", "melt, quench and vibrations of the glass with PET-MAD, 6 runs (110 atoms): 1,494 to 2,301 s each on 4 vCPUs (AMD EPYC).", "r²SCAN relaxation of the glass in our DFT code, 6 runs (110 atoms): 90 to 662 s each on 16 vCPUs (AMD EPYC, Intel Xeon).", "levels of the glass in our DFT code, once with HSE06 and twice with dielectric-dependent PBE0, 6 runs (110 atoms): 173 to 328 s each on 16 vCPUs (AMD EPYC, Intel Xeon).", "melt and quench of the insulator on the channel with PET-MAD, 10 runs (292 atoms): 1,172 to 1,667 s each on 16 vCPUs (AMD EPYC).", "r²SCAN relaxation of the stack in our DFT code, 10 runs (382 atoms): 294 to 657 s each on 16 vCPUs (AMD EPYC, Intel Xeon)."]}